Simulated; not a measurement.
{"formula": "InAlP2", "space_group": "P-4m2", "property": "a dopant's or impurity's charge states, levels and formation energy", "of": {"defect": "Co on Al's site"}, "series": ["Guests on Al's site in InAlP2 (P-4m2)", "Co on Al's site in different crystals"], "results": {"r²SCAN": {"method": {"name": "r²SCAN supercell at one k-point, searched from several starting structures in PBEsol, corrected for its size, and set against HSE06's band edges", "program": "VASP 6.6.1 for the supercells and the alignment of the band edges, and our DFT code for the host's permittivities, gap in HSE06 and competing phases, with our own scripts for the search, the relaxations and the size correction", "known_error": "As it's run here, against 45 measured levels of 3d metals on a site (19 in Si or Ge), this method was 0.21 eV off on average, or 17% of the gap (101% at worst), and mostly too high, where guessing mid-gap is 24% off. Any that it didn't find in the gap (8) count as at its edge. That missed our pass mark, since it often mistook the change from one guest to another. As it's run here, 30 levels of 3d metals were 0.19 eV from measured ones on average, or 22% of their mean depth, and mostly too high. Any that it didn't find in the gap (1) count as at its edge. The tests of the method as it's run here weren't blind: the calculation, and our rules for which values count, were refined after results on those cases had been seen, though nothing was fitted to them. With earlier builds and no larger supercell, a blind test passed our mark on 28 levels of Ti to Cu, nearly all in tetrahedral semiconductors, whose depths were 0.18 eV from measured ones on average (21% of the mean depth), though both in gaps of over 3.5 eV were 0.8 eV too high. Formation energies were checked only for 8 interstitial 3d metals in Si, and were 0.43 eV (16%) from measured ones on average, and mostly too low.", "formation_energies": "They are VASP's, all lowered by 0.03 eV, which is our DFT code's difference from it on single points at a charge of −1, each with its own elements. That is because VASP's PAW files here are lighter."}, "values": {"host_band_gap_in_HSE06_eV": 2.27, "stable_charges": [1, 0, -1, -2], "transition_levels": [{"charges": "+1/0", "above_valence_band_eV": 0.19, "below_conduction_band_eV": 2.08}, {"charges": "0/-1", "above_valence_band_eV": 0.52, "below_conduction_band_eV": 1.74}, {"charges": "-1/-2", "above_valence_band_eV": 2.17, "below_conduction_band_eV": 0.09}], "formation_energy_with_fermi_level_at_valence_band_top_eV": {"+3": 2.69, "+2": 1.85, "+1": 1.77, "0": 1.96, "-1": 2.48, "-2": 4.66}, "formation_energy_with_fermi_level_in_mid_gap_eV": 1.35, "growth_for_these_energies": {"favours_the_defect": "most", "chemical_potentials_from_elements_at_0_K_eV": {"Co": -0.38, "Al": -0.83}, "in_equilibrium_with": ["the phases into which the crystal would decompose, in its place", "solid CoP from the Materials Project", "solid AlP from the Materials Project"]}, "unpaired_electrons": {"+1": 1, "0": null, "-1": 3, "-2": 2}, "capture_of_a_carrier": {"charge_before": 0, "captures": "electron", "zero_phonon_line_eV": 1.74, "relaxation_energy_eV": 0.18, "mean_phonon_energy_meV": 34, "huang_rhys_factor": 5.4, "classical_barrier_to_nonradiative_capture_eV": 3.37, "emission_peak_if_radiative_eV": 1.56, "emission_width_at_300_K_eV": 0.24}}, "bader_charges": {"method": "Bader's partition of r²SCAN's density in our DFT code, on VASP's structures and spins, in units of e. They are usually much smaller than formal charges.", "by_the_cell's_charge": {"+1": {"guest": 0.45, "atom_that_it_replaces": 2.2, "nearest_neighbours": [{"element": "P", "count": 4, "mean_charge": -1.05, "in_the_perfect_crystal": -1.58}]}, "0": {"guest": 0.58, "atom_that_it_replaces": 2.2, "nearest_neighbours": [{"element": "P", "count": 4, "mean_charge": -1.17, "in_the_perfect_crystal": -1.58}]}, "−1": {"guest": 0.66, "atom_that_it_replaces": 2.2, "nearest_neighbours": [{"element": "P", "count": 4, "mean_charge": -1.28, "in_the_perfect_crystal": -1.58}]}, "−2": {"guest": 0.44, "atom_that_it_replaces": 2.2, "nearest_neighbours": [{"element": "P", "count": 4, "mean_charge": -1.29, "in_the_perfect_crystal": -1.58}]}}}, "second_code": {"method": "Our DFT code repeated the stable states in r²SCAN as single points on VASP's structures and spins, with its own PAW files and its own energies of the elements. It then searched each for a lower electronic state, with the spin free and the atoms held. The structures, the band edges, any change in a larger supercell and any hydrogen-like estimate are taken from the first calculation, so those aren't checked.", "levels_above_valence_band": {"(+1/0)": {"VASP_eV": 0.19, "dft_eV": 0.18, "difference_as_percent_of_the_gap": -0.4}, "(0/−1)": {"VASP_eV": 0.52, "dft_eV": 0.51, "difference_as_percent_of_the_gap": -0.8}, "(−1/−2)": {"VASP_eV": 2.17, "dft_eV": 2.17, "difference_as_percent_of_the_gap": -0.2}}, "formation_energy_from_the_elements_in_mid_gap": {"VASP_eV": 1.83, "dft_eV": 1.8, "difference_as_percent": -1.5}, "search_by_charge": {"+1": "It found no state more than 0.05 eV lower.", "0": "It found no state more than 0.05 eV lower.", "−1": "It found no state more than 0.05 eV lower.", "−2": "It found no state more than 0.05 eV lower."}}}, "HSE06": {"method": {"name": "HSE06 supercell at one k-point, with the atoms relaxed from where r²SCAN left them after a search in PBEsol, and corrected for its size", "program": "Our DFT code, after the semilocal runs in VASP 6.6.1, with our own scripts for the search, the relaxations and the size correction", "known_error": "As it's run here, against 45 measured levels of 3d metals on a site (19 in Si or Ge), this method was 0.18 eV off on average, or 16% of the gap (101% at worst), where guessing mid-gap is 24% off. Any that it didn't find in the gap (7) count as at its edge. That missed our pass mark, since it often mistook the change from one guest to another. As it's run here, 30 levels of 3d metals were 0.18 eV from measured ones on average, or 21% of their mean depth. Any that it didn't find in the gap (5) count as at its edge. The tests of the method as it's run here weren't blind: the calculation, and our rules for which values count, were refined after results on those cases had been seen, though nothing was fitted to them."}, "values": {"host_band_gap_eV": 2.27, "stable_charges": [0, -1], "transition_levels": [{"charges": "0/-1", "above_valence_band_eV": 0.17, "below_conduction_band_eV": 2.1}], "capture_of_a_carrier": {"charge_before": 0, "captures": "electron", "zero_phonon_line_eV": 2.1, "relaxation_energy_eV": 0.12, "mean_phonon_energy_meV": null, "huang_rhys_factor": null, "classical_barrier_to_nonradiative_capture_eV": null, "emission_peak_if_radiative_eV": 1.97, "emission_width_at_300_K_eV": 0.19}}}, "DD-RSH-CAM": {"method": {"name": "DD-RSH-CAM supercell at one k-point, with the atoms relaxed from where r²SCAN left them after a search in PBEsol, and corrected for its size", "program": "Our DFT code, after the semilocal runs in VASP 6.6.1, with our own scripts for the search, the relaxations and the size correction", "known_error": "As it's run here, against 42 measured levels of 3d metals on a site (19 in Si or Ge), this method was 0.23 eV off on average, or 19% of the gap (89% at worst), where guessing mid-gap is 24% off. Any that it didn't find in the gap (7) count as at its edge. That missed our pass mark, since it often mistook the change from one guest to another. It gave no value for 3 more. As it's run here, 27 levels of 3d metals were 0.44 eV from measured ones on average, or 51% of their mean depth. We count that as a miss. Any that it didn't find in the gap (7) count as at its edge. It gave no value for 3 more, which may be the harder ones. The tests of the method as it's run here weren't blind: the calculation, and our rules for which values count, were refined after results on those cases had been seen, though nothing was fitted to them."}, "values": {"stable_charges": null, "transition_levels": null}}}, "agreement": "The functionals r²SCAN and HSE06 agree that this defect can turn negative (an acceptor level), but not on whether it can also turn positive (a donor level): in r²SCAN it is stable at a charge of +1, 0, −1 and −2; in HSE06 at 0 and −1. A level counts here however deep it is, and needn't dope the crystal. The defect has no settled list of charges in DD-RSH-CAM. The one level that can be compared is (0/−1): r²SCAN and HSE06 put it 23% and 7% of the way up their gaps, and differ by 16% of the gap. Levels that aren't settled in DD-RSH-CAM are left out of this comparison, and may differ more. These results aren't independent: the hybrids start from r²SCAN's structures and spins, or from each other's, and try no other charge, and r²SCAN takes HSE06's band edges.", "formation_energy_from_the_elements_in_mid_gap": {"about": "The guest comes from its element at 0 K, and any atom that it replaces returns to its own, so no compound limits their chemical potentials. The Fermi level is in the middle of HSE06's gap, and each method has its own lowest charge there. The elements have r²SCAN's structures and magnetic orders in each method, but for weak moments and moves worth under 0.05 eV, and any change that r²SCAN found in a larger supercell is added in each. Unless it's noted otherwise, the r²SCAN and rev-vdW-DF2 values are VASP's, shifted by our DFT code's difference from it on single points in r²SCAN. The HSE06 value comes from the same code and supercells as its levels, with no dispersion forces. The rev-vdW-DF2 value comes from single points in VASP on r²SCAN's structures and spins, at each charge within 0.5 eV of the lowest in r²SCAN. HSE06's and rev-vdW-DF2's formation energies haven't been checked against measurements. HSE06's value rests on elemental Co, and a hybrid is poorly suited to a magnetic metal.", "r²SCAN": {"program": "VASP, shifted towards our DFT code", "charge": -1, "energy_eV": 1.8}, "HSE06": {"program": "our DFT code", "charge": -1, "energy_eV": 1.04, "by_charge_with_fermi_level_at_valence_band_top_eV": {"0": 2.0, "−1": 2.17}}, "rev-vdW-DF2": {"program": "VASP, shifted towards our DFT code", "charge": -1, "energy_eV": 2.12}, "agreement": {"on_the_sign": "they agree", "spread_eV": 1.08, "spread_as_percent_of_the_mean_size": 65}}, "explaining_quantities": {"about": "These are for the first supercell, and the charges that came out stable, except those whose energy is only an estimate. Each functional relaxes from the last one's structure, and stops once it's predicted to gain under 8 meV more (16 in r²SCAN, after its first step), so distances may be a few hundredths of an Å off its own minimum, or still the last one's. One k-point can split bonds that should be equal, by as much as 6% for a soft centre in a narrow gap, and so a splitting of that size doesn't show a real distortion. A guest's move off its site may be false too. Orbitals are Kohn–Sham ones at the supercell's one k-point, which misses the band edges, and count from that functional's own valence-band top with no correction for the cell's charge, so they aren't transition levels. The nearest atoms needn't all be bonded.", "host_band_edges_on_r²SCAN's_structure_with_the_mean_potentials_aligned": {"r²SCAN": {"valence_band_top_eV": 0.0, "conduction_band_bottom_eV": 1.92}, "HSE06": {"valence_band_top_eV": -0.27, "conduction_band_bottom_eV": 2.0}}, "host_static_permittivity_in_r²SCAN_principal_values": [10.9, 10.9, 11.0], "r²SCAN": {"moments_and_shares": "within VASP's atomic spheres", "nearest_atoms_of_the_replaced_atom_Å": {"P": [2.39, 2.39, 2.39, 2.39]}, "by_charge": {"+1": {"nearest_atoms_Å": {"P": [2.2, 2.21, 2.22, 2.22]}, "guest_off_its_site_Å": 0.06, "largest_move_of_a_host_atom_Å": 0.21, "the_cell's_moment_μB": 1, "moment_on_the_guest_μB": 0.98, "highest_filled_orbital": {"eV": -0.07, "percent_on_the_guest": 26}, "lowest_empty_orbital": {"eV": 0.27, "percent_on_the_guest": 38}}, "0": {"is_settled": false, "nearest_atoms_Å": {"P": [2.28, 2.28, 2.29, 2.29]}, "guest_off_its_site_Å": 0.01, "largest_move_of_a_host_atom_Å": 0.15, "the_cell's_moment_μB": 2, "moment_on_the_guest_μB": 1.72, "highest_filled_orbital": {"eV": -0.02, "percent_on_the_guest": 22}, "lowest_empty_orbital": {"eV": 0.24, "percent_on_the_guest": 39}}, "-1": {"nearest_atoms_Å": {"P": [2.33, 2.33, 2.34, 2.34]}, "guest_off_its_site_Å": 0.0, "largest_move_of_a_host_atom_Å": 0.06, "the_cell's_moment_μB": 3, "moment_on_the_guest_μB": 2.24, "highest_filled_orbital": {"eV": 0.04, "percent_on_the_guest": 26}, "lowest_empty_orbital": {"eV": 1.67, "percent_on_the_guest": 82}}, "-2": {"nearest_atoms_Å": {"P": [2.29, 2.29, 2.32, 2.32]}, "guest_off_its_site_Å": 0.14, "largest_move_of_a_host_atom_Å": 0.15, "the_cell's_moment_μB": 2, "moment_on_the_guest_μB": 1.72, "highest_filled_orbital": {"eV": 1.3, "percent_on_the_guest": 80}, "lowest_empty_orbital": {"eV": 2.25, "percent_on_the_guest": 10}}}}, "HSE06": {"moments_and_shares": "Hirshfeld's and Voronoi's, in our DFT code", "nearest_atoms_of_the_replaced_atom_Å": {"P": [2.39, 2.39, 2.39, 2.39]}, "by_charge": {"0": {"nearest_atoms_Å": {"P": [2.36, 2.36, 2.37, 2.39]}, "guest_off_its_site_Å": 0.03, "largest_move_of_a_host_atom_Å": 0.07, "the_cell's_moment_μB": 2, "moment_on_the_guest_μB": 2.37, "highest_filled_orbital": {"eV": -0.23, "percent_on_the_guest": 8}, "lowest_empty_orbital": {"eV": 0.24, "percent_on_the_guest": 10}}, "-1": {"nearest_atoms_Å": {"P": [2.38, 2.38, 2.38, 2.39]}, "guest_off_its_site_Å": 0.0, "largest_move_of_a_host_atom_Å": 0.04, "the_cell's_moment_μB": 3, "moment_on_the_guest_μB": 2.53, "highest_filled_orbital": {"eV": -0.13, "percent_on_the_guest": 6}, "lowest_empty_orbital": {"eV": 2.58, "percent_on_the_guest": 13}}}}, "DD-RSH-CAM": {"moments_and_shares": "Hirshfeld's and Voronoi's, in our DFT code", "nearest_atoms_of_the_replaced_atom_Å": {"P": [2.39, 2.39, 2.39, 2.39]}, "by_charge": {"0": {"is_settled": false, "nearest_atoms_Å": {"P": [2.42, 2.42, 2.43, 2.46]}, "guest_off_its_site_Å": 0.02, "largest_move_of_a_host_atom_Å": 0.06, "the_cell's_moment_μB": 2, "moment_on_the_guest_μB": 2.75, "highest_filled_orbital": {"eV": -0.33, "percent_on_the_guest": 5}, "lowest_empty_orbital": {"eV": 0.32, "percent_on_the_guest": 4}}, "-1": {"is_settled": false, "nearest_atoms_Å": {"P": [2.43, 2.43, 2.44, 2.44]}, "guest_off_its_site_Å": 0.0, "largest_move_of_a_host_atom_Å": 0.06, "the_cell's_moment_μB": 3, "moment_on_the_guest_μB": 2.8, "highest_filled_orbital": {"eV": -0.21, "percent_on_the_guest": 4}, "lowest_empty_orbital": {"eV": 2.73, "percent_on_the_guest": 2}}}}}, "structure": {"host": {"relaxed_in": "r²SCAN", "relaxed_by": "our DFT code", "cell": {"a": 4.016, "c": 5.694}, "sites": [["In", "1a", 0, 0, 0], ["Al", "1c", 0.5, 0.5, 0.5], ["P", "2g", 0, 0.5, 0.2724]], "starting_structure": "a calculated one, made by putting other elements into a structure from the Materials Project or the Crystallography Open Database and relaxing it with the learned potential PET-OMat"}, "defect_in_r²SCAN": {"supercell_vectors_Å": [[-4.016, -8.033, -5.694], [4.016, -8.033, 5.694], [-8.033, 4.016, 5.694]], "the_16_nearest_atoms_from_the_guest_by_charge_Å": {"+1": [["P", 1.92, 0.01, -1.06], ["P", -1.93, 0.01, -1.07], ["P", -0.02, -1.86, 1.2], ["P", -0.01, 1.87, 1.2], ["In", 2.0, -1.99, -2.73], ["In", -1.98, -1.99, -2.76], ["In", 2.0, 2.01, -2.74], ["In", -1.99, 2.0, -2.76], ["In", 2.0, -1.97, 2.83], ["In", 2.0, 1.97, 2.84], ["In", -2.0, 1.97, 2.86], ["In", -2.01, -1.98, 2.85], ["Al", 0.0, -4.02, 0.01], ["Al", 0.0, 4.02, 0.01], ["Al", -4.04, 0.01, 0.1], ["Al", 4.06, -0.01, 0.07]], "0, not settled": [["P", 0.0, -1.97, 1.15], ["P", 1.97, 0.0, -1.16], ["P", -1.97, 0.0, -1.16], ["P", -0.01, 1.97, 1.17], ["In", 1.97, 1.99, 2.79], ["In", -1.97, -2.0, 2.79], ["In", 2.01, -1.98, -2.78], ["In", -1.99, 1.98, -2.79], ["In", -1.99, -1.98, -2.79], ["In", 2.01, 1.98, -2.78], ["In", -1.98, 1.99, 2.8], ["In", 1.98, -2.0, 2.79], ["Al", -4.04, 0.0, 0.02], ["Al", 0.0, 4.05, -0.01], ["Al", 4.05, -0.01, 0.0], ["Al", 0.01, -4.06, -0.02]], "-1": [["P", 0.0, -1.97, 1.25], ["P", 0.0, 1.97, 1.24], ["P", 1.97, 0.0, -1.25], ["P", -1.97, 0.01, -1.26], ["In", -1.97, -2.01, 2.82], ["In", -2.02, -1.97, -2.82], ["In", -1.97, 2.02, 2.82], ["In", 1.96, 2.03, 2.82], ["In", 1.97, -2.02, 2.82], ["In", 2.02, 1.97, -2.82], ["In", 2.03, -1.96, -2.83], ["In", -2.02, 1.98, -2.83], ["Al", 0.0, -4.0, 0.02], ["Al", -4.0, 0.0, -0.03], ["Al", 4.0, 0.01, -0.02], ["Al", 0.0, 4.0, 0.02]], "-2": [["P", 2.02, 0.0, -1.08], ["P", -2.01, 0.01, -1.1], ["P", 0.01, -1.9, 1.33], ["P", 0.0, 1.9, 1.33], ["In", -2.03, -1.95, -2.66], ["In", 2.03, 1.95, -2.66], ["In", -2.03, 1.97, -2.66], ["In", 2.05, -1.95, -2.66], ["Al", 0.01, -3.96, 0.19], ["Al", -0.01, 3.97, 0.2], ["Al", -4.03, 0.0, 0.09], ["In", -1.92, -2.02, 2.92], ["In", -1.93, 2.02, 2.92], ["Al", 4.04, 0.0, 0.11], ["In", 1.93, 2.04, 2.93], ["In", 1.94, -2.03, 2.93]]}}}, "notes": {"on all the methods": ["Charges from +4 to −4 were calculated, in a supercell of 48 atoms whose images lie 10.6 Å apart. There, at one mean-value k-point, away from Γ, VASP relaxed 73 defect structures with PBEsol, and then, with r²SCAN, the best at each charge that the defect held. A relaxation stops, often at its first step in the second functional, once it is predicted to gain under 4 meV more in the first or 8 meV in the second (16 after its first step), and that gain is counted. One that runs out of steps may have up to 50 meV left. The size correction (after Kumagai and Oba) uses a static permittivity of 10.9 to 11.0 by axis. Of the structures in PBEsol, 28 began from random distortions, at charges of +2, +1, 0, −1 and −2. Where PBEsol left other forms near the best there, the lowest few were relaxed in r²SCAN too. That stage found no clearly lower state that is counted.", "With r²SCAN, VASP also ran the states that are stable or nearly so in a larger supercell, of 96 atoms whose images lie 13.9 Å apart, but at a charge of +1, a carrier that was held in the first cell didn't stay localised there by our test, which can be too strict. So they all keep the first cell's energies, of which that state's is less sure than usual.", "An electron that might trap itself beside it wasn't sought.", "Every value leaves out spin–orbit coupling, which in r²SCAN narrows the host's gap by 0.05 eV (3%).", "The host was relaxed with its symmetry kept. On a coarser k-mesh that both codes took, VASP's gap with the supercell's PAW files differs from our DFT code's in HSE06 by +0.003 eV (+0.1%), and in DD-RSH-CAM by +0.011 eV (+0.5%).", "DD-RSH-CAM's share of exact exchange comes from the electronic permittivity in r²SCAN, and wasn't made self-consistent. Fitted to the screening in the random-phase approximation on r²SCAN's bands, its inverse range is 1.22 Å⁻¹.", "The search can still miss a lower structure. In 91 settled defects of a random sample, twelve further random starting structures at each charge that they held lowered the least energy at some Fermi level by over 0.1 eV in 11, in r²SCAN's first supercell. The median of those falls was 0.4 eV (17% of the gap), and the largest 1.9 eV. Counting unstable charges too, 27 of 424 states fell by over 0.1 eV. This record's values include no such further random structures.", "To scale any error here, 0.1 eV is 4.4% of this crystal's gap in HSE06. The tests and other runs of ours that the methods' notes cite mostly used earlier builds of the programs."], "on r²SCAN": ["Aligned by the mean electrostatic potential, HSE06's valence-band top lies 0.27 eV below r²SCAN's, and its conduction-band bottom 0.08 eV above r²SCAN's, whose gap is 1.92 eV with the supercell's settings. Unless it is said below, a deep level stays put while those edges move, so its depth changes by that edge's shift.", "At a charge of 0, with two unpaired electrons and 94% of the atoms' spin on one Co, it has 4 P at 2.29 Å, where Al had 4 P at 2.39 Å. At a charge of −1, with three unpaired electrons and 88% of the atoms' spin on one Co, it has 4 P at 2.33 Å, where Al had 4 P at 2.39 Å. At a charge of +1, with one unpaired electron and 82% of the atoms' spin on one Co, it has 4 P at 2.21 Å, where Al had 4 P at 2.39 Å. At a charge of −2, with two unpaired electrons and 94% of the atoms' spin on one Co, it has 4 P at 2.29 to 2.32 Å, where Al had 4 P at 2.39 Å.", "These energies put the crystal 14 meV per atom above its competing phases of other formulas, which is within the functional's error, so it is taken as level with them, which narrows the chemical potentials' range or fixes them.", "At a charge of 0 the defect can capture an electron from the conduction-band bottom, which frees 1.74 eV. The atoms then move, by 2.0 amu^½ Å in mass-weighted distance, and give 0.18 eV to phonons, so the emission peaks at 1.56 eV. Of that relaxation, 0.05 eV is the correction for the cell's size, mostly for the ions' polarisation beyond it. The motion and its forces are only those within the cell. By the forces that set off that motion, the phonons' mean energy is 34 meV, and so the Huang–Rhys factor is 5.4. That makes the band 0.18 eV wide at half its height in the cold, and 0.24 eV at 300 K. The two states' parabolas cross 3.4 eV up, which is the classical barrier to capture without light. Any error in HSE06's gap passes into these energies. Stiff modes rule the phonons' mean energy, so the Huang–Rhys factor is a lower bound. This isn't the light of a transition within Co's own d or f shells, which wasn't calculated. In our tests of an earlier version of this method in GaN, emission peaks were 0.15 to 0.9 eV too low, or 4 to 26% of its gap.", "Where Co has a partly filled d or f shell, its levels are less sure, since r²SCAN misplaces such a shell. The spin isn't settled, since with four unpaired electrons the charge of 0 lies only about 0.08 eV higher than with two. That near the conduction-band bottom, and at so high a charge, (−1/−2) may not lie in the gap at all, given the error of the correction for the cell's size.", "With the Fermi level at the valence-band top, the formation energy is 3.77 eV at a charge of +4 and 11.32 eV at −4. By these runs those charges are never stable, and in a larger cell the defect may not keep them.", "At a charge of +3 and +2, where it isn't stable, the last carriers may be the band's own, which only so small a cell holds near the defect. The level (+1/0) lies inside r²SCAN's own valence band, and would leave the gap if it moved with that edge to HSE06's.", "The chemical potentials rest on energies at 0 K in r²SCAN, by our DFT code, of the elements, the host and any competing phases, each relaxed within its symmetry and searched for lower magnetic states in small cells. Those phases were picked from lists of known and predicted crystals by earlier calculations and learned potentials' estimates, so one may have been missed. Unmeasured cells that seem to be only the host with a little of the guest weren't counted.", "The formation energy depends only on the difference between the two chemical potentials, and other pairs may give the same.", "Only the nearest neighbours are listed, so longer bonds may be left out."], "on HSE06": ["Our DFT code then relaxed the perfect cell and twelve of the defect's structures in HSE06, on the same lattice. The perfect cell's atoms hardly moved. The valence-band top and the gap of 2.27 eV are HSE06's by our DFT code for the crystal's own cell, whose atoms were relaxed likewise, but on a k-mesh and with its symmetry kept. That hardly changed the gap.", "At each structure's end our DFT code searched for a lower electronic state, with the net spin free. The atoms were held in that search, so it can miss a state that is lower only once they have moved. At a charge of +2 the state that counts is that search's, with opposed moments and no net spin, and lies 0.35 eV below the state with no net spin from which the search began, which is part of its gain on relaxing. At a charge of −4 it found a state 0.25 eV lower, with a net moment of 2.0 μB, which isn't counted, since a carrier is in a band or a wide orbital there, which gains too much by exchange with itself in so small a cell.", "As the Fermi level rises through the gap, the defect's charge goes from 0 to −1. (0/−1) lies 0.17 eV above the valence-band top and 2.10 eV below the conduction-band bottom. No positive state was found to be stable in the gap (though the crossing (+1/0) lies only 0.16 eV inside the valence band).", "Counting from the valence-band top, the study from r²SCAN's energies, in the same gap, has (+1/0) at 0.19 eV; (0/−1) at 0.52 eV; (−1/−2) at 2.17 eV.", "At a charge of 0, with two unpaired electrons and 80% of the atoms' spin on one Co, it has 4 P at 2.36 to 2.39 Å, where Al had 4 P at 2.39 Å. At a charge of −1, with three unpaired electrons and 84% of the atoms' spin on one Co, it has 4 P at 2.38 Å, where Al had 4 P at 2.39 Å.", "In HSE06 some of the charge is in a band at a charge of +4 and +3, so those are left out.", "The defect's own relaxation in HSE06 gained 0.36 eV at +2, 0.22 eV at +1, 0.11 eV at 0, 0.04 eV at −1, 0.03 eV at −2 and 0.01 eV at −4.", "At a charge of 0 the defect can capture an electron from the conduction-band bottom, which frees 2.10 eV. The atoms then move, by 1.2 amu^½ Å in mass-weighted distance, and give 0.12 eV to phonons, so the emission peaks at 1.97 eV. Of that relaxation, 0.05 eV is the correction for the cell's size, mostly for the ions' polarisation beyond it. The motion and its forces are only those within the cell. They relax too little within the cell for the phonons' energy to be told from noise, but by a classical estimate the band is 0.19 eV wide at half its height at 300 K. As it came, that energy is 35 meV, for a Huang–Rhys factor of 3.6, which is only for information. The two states' parabolas cross 7.8 eV up, which is the classical barrier to capture without light. Any error in HSE06's gap passes into these energies. This isn't the light of a transition within Co's own d or f shells, which wasn't calculated. With so little relaxation the barrier can't be told from noise either. This hybrid's light, as it's calculated here, wasn't checked against measurement.", "Where Co has a partly filled d or f shell, its levels are less sure, since its starting structures and spins come from semilocal functionals, and a hybrid too can misplace such a shell.", "Only the nearest neighbours are listed, so longer bonds may be left out."], "on DD-RSH-CAM": ["Our DFT code then relaxed the perfect cell and twelve of the defect's structures in DD-RSH-CAM, on the same lattice. The perfect cell's atoms moved by up to 0.01 Å, which gained 0.00 eV, and the defect's structures were given the same moves beforehand. The valence-band top and the gap of 2.38 eV are DD-RSH-CAM's by our DFT code for the crystal's own cell, whose atoms were relaxed likewise, but on a k-mesh and with its symmetry kept. That hardly changed the gap. DD-RSH-CAM's share of exact exchange falls from 100% at short range to 12% at long range, which is the inverse of the crystal's electronic permittivity, and is half way between at 0.4 Å.", "At each structure's end our DFT code searched for a lower electronic state, with the net spin free. The atoms were held in that search, so it can miss a state that is lower only once they have moved. At a charge of +2 the state that counts is that search's, with opposed moments and no net spin, and lies 2.88 eV below the state with no net spin from which the search began, which is part of its gain on relaxing. At a charge of −2 it found a state 0.42 eV lower, with a net moment of 2.0 μB, which isn't counted, since a carrier is in a band or a wide orbital there, which gains too much by exchange with itself in so small a cell.", "Its levels in DD-RSH-CAM aren't settled, since at a charge of 0 a carrier has a wide orbital, which in so small a cell gains up to 0.2 eV too much by exchange with itself.", "Counting from the valence-band top, the study from r²SCAN's energies, in HSE06's gap of 2.3 eV, has (+1/0) at 0.19 eV; (0/−1) at 0.52 eV; (−1/−2) at 2.17 eV. That puts (+1/0) 2.08 eV, (0/−1) 1.74 eV and (−1/−2) 0.09 eV below HSE06's conduction-band bottom.", "These further numbers aren't settled. By DD-RSH-CAM's own states, at +4, +3, +2, +1, 0, −1, −2 and −4, (0/−1) lies 0.18 eV above the valence-band top. The energy of so spread a hole depends on the cell. At its one k-point, the perfect crystal's highest filled level lies 0.41 eV below the valence-band top, and the hole gains up to 0.21 eV by exchange with itself."]}, "run_times": ["HSE06 single point, with a search for lower states, in our DFT code, 2 runs (48 atoms): 112 to 249 s each on 8 vCPUs (AMD EPYC).", "HSE06 relaxation, with a search for lower states, in our DFT code, 13 runs (48 atoms): 157 to 2,352 s each on 8 vCPUs (AMD EPYC, Intel Xeon).", "HSE06 band edges of the host in our DFT code, 2 runs (4 atoms): 9 to 10 s each on 16 vCPUs (Intel Xeon).", "HSE06 relaxation of the host's own cell in our DFT code (4 atoms): 10 s on 8 vCPUs (Intel Xeon).", "DD-RSH-CAM single point, with a search for lower states, in our DFT code (48 atoms): 168 s on 8 vCPUs (AMD EPYC).", "DD-RSH-CAM relaxation, with a search for lower states, in our DFT code, 13 runs (48 atoms): 78 to 7,172 s each on 8 vCPUs (AMD EPYC, Intel Xeon).", "DD-RSH-CAM band edges of the host in our DFT code, 2 runs (4 atoms): 7 to 12 s each on 16 vCPUs (AMD EPYC, Intel Xeon).", "DD-RSH-CAM relaxation of the host's own cell in our DFT code (4 atoms): 28 s on 8 vCPUs (Intel Xeon).", "HSE06 single point of a reference in our DFT code, 2 runs (1 to 2 atoms): 7 to 239 s each on 8 vCPUs (AMD EPYC).", "r²SCAN single point, with a search for lower states, in our DFT code, 5 runs (48 atoms): 45 to 108 s each on 8 vCPUs (AMD EPYC, Intel Xeon).", "r²SCAN single point of a reference in our DFT code, 2 runs (1 to 2 atoms): 3 to 28 s each on 8 vCPUs (AMD EPYC)."]}